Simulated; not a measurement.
{"formula": "Mg3Ir", "space_group": "P6_3/mmc", "property": "pair of antisites", "of": {"defect": "Ir and Mg on each other's sites", "charge": 0}, "method": {"name": "r²SCAN supercell, relaxed in a fixed cell", "program": "dft", "known_error": "It wasn't checked against measurement; in our tests larger cells changed it by up to 0.52 eV, and may change it by more where the two atoms aren't neighbours or leave their sites."}, "notes": ["An element's sites are numbered in the order in which the structure lists them.", "The values leave out spin–orbit coupling.", "The remaining notes are on the crystal's structure and ground state.", "A real form can lie above another if it is made at high pressure or temperature. DFT can also misrank two forms, as r²SCAN puts rutile above anatase, and hcp Co above bcc."], "caution": "The crystal's structure or ground state is in some doubt; see the notes after the results.", "values": {"energy_to_exchange_two_nearby_atoms_eV": null}, "structure": {"cell": {"a": 4.551, "c": 8.207}, "sites": [["Mg", "2b", 0, 0, 0.25], ["Mg", "4f", "1/3", "2/3", 0.5779], ["Ir", "2c", "1/3", "2/3", 0.25]], "relaxed_in": "r²SCAN", "starting_structure": "a calculated one from the Materials Project"}, "ground_state": {"method": "r²SCAN", "program": "dft", "energy_above_hull_meV_per_atom": 16, "magnetic_order": "none"}, "notes_on_the_results": {"notes": ["Its energy isn't settled. Of the 16 atoms over 5.3 Å away, it moves 1 by more than the 0.5 Å that is allowed. The largest such move is Mg's 0.51 Å, so the supercell may be too small for it, or the crystal unstable. A pair that lies 0.59 eV above the cheapest fails a check. One Mg lies 5.3 Å away, about as far as the supercell reaches, yet its bond to one Mg, which is 4.1 Å from the defect, goes from 3.00 to 3.41 Å. So the distortion may be that of the defect and its copies together, and a lone one's may differ. In a supercell of 56 atoms that repeats every 9.4 Å, the calculation gave 2.13 eV for the exchange of Ir–Mg2 (2.98 Å). A lone swap's energy in this crystal may be very different, so nothing here counts as a value. A learned potential (PET-OMat) gave DFT its first guess.", "The remaining notes are on the crystal's structure and ground state.", "The crystal lies 16 meV per atom above another structure of this formula, one from the Materials Project in space group P6_3cm."]}, "run_times": {"this_property": ["The learned potential PET-OMat, relaxations of a supercell with an antisite pair, 2 runs (56 atoms): 63 s (3 defect positions) and 69 s (2 defect positions) on 16 vCPUs (AMD EPYC).", "r²SCAN relaxation in a fixed cell, 7 runs (56 atoms, 3×3×3 k-mesh): from 98 s (6 steps) to 2.4 min (7 steps) on 16 vCPUs (AMD EPYC), summing to 14 min.", "r²SCAN single point, 17 runs: from 29 s (8 atoms, 1,050 k-points) to 3.5 min (56 atoms, 150 k-points) on 16 vCPUs (AMD EPYC), summing to 43 min.", "r²SCAN single point (8 atoms, 189 k-points): 19 s on 4 vCPUs (AMD EPYC).", "Together these used 16 vCPU-hours.", "Its runs, timed or not, include those on the perfect crystal."]}}